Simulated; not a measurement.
{"series": "Films of TaC (rock salt) with diffuse faces", "what_changes": "the face and the current's direction", "about": "These values are gathered from the members' own records, and the series may have further members that aren't given here. A pair of members is compared in the methods that have both. The methods disagree on it if two put it in opposite orders, each by more than any stated margin, and it's otherwise too close to tell if one is within that margin. Signs are counted likewise. A percentage is null where the mean size is within the margin. Agreement between methods doesn't show that they're right.", "quantities": [{"quantity": "the resistivity at 10 nm and 295 K, in µΩ cm", "methods_and_checks": ["Plane-wave PAW DFT, on perfect crystals, each at its functional's own 0 K lattice. Each film or square line is a flawless single crystal at 295 K, with the bulk's bands, and with walls that are assumed to scatter every electron diffusely. Grain boundaries, liners, surface states and confinement are left out, so the narrowest widths only show that model's limit. It's solved in the relaxation-time approximation, in which each state takes the transport time of the nearest patch of the Fermi surface in the bulk's full Boltzmann solution for scattering by phonons. A mean is over 192 evenly spread orientations, as for long grains in series. This model passed its lab check on elemental metals' films. With diffuse faces the main method differed from 16 measured rises in resistivity of thin single-crystal films, of 6 elemental metals and nearly all from one laboratory, by 39% on average (12 too low), where our limit for passing is 50%, and gave about half of the one magnet's. It differed from 12 less certain values by a factor of 1.5 on average. An earlier study of this model missed a stricter limit on more films. Lines are unchecked. No compound has a firm check. The indices count a conventional cell whose a, b and c are 4.46, 4.46 and 4.46 Å. In r²SCAN, PBEsol, RPBE and r²SCAN with spin–orbit coupling the program warned that its phonons hadn't converged with their meshes."], "members": [{"member": "(001), with the current along [110]", "r²SCAN": 23.1, "PBEsol": 17.4, "RPBE": 20.4, "r²SCAN with spin–orbit coupling": 24.3}, {"member": "(001), with the current at right angles to [110]", "r²SCAN": 23.1, "PBEsol": 17.4, "RPBE": 20.4, "r²SCAN with spin–orbit coupling": 24.3}, {"member": "(110), with the current along [1-10]", "r²SCAN": 25.2, "PBEsol": 19.7, "RPBE": 22.8, "r²SCAN with spin–orbit coupling": 26.4}, {"member": "(110), with the current at right angles to [1-10]", "r²SCAN": 23.3, "PBEsol": 17.5, "RPBE": 20.6, "r²SCAN with spin–orbit coupling": 24.5}, {"member": "(111), with the current along [10-1]", "r²SCAN": 24.6, "PBEsol": 19.1, "RPBE": 22.2, "r²SCAN with spin–orbit coupling": 25.8}, {"member": "(111), with the current at right angles to [10-1]", "r²SCAN": 24.6, "PBEsol": 19.1, "RPBE": 22.2, "r²SCAN with spin–orbit coupling": 25.8}], "agreement": {"margin": 0.2, "all methods": {"on_each_member's_sign": {"agree": 6, "disagree": 0}, "on_each_pair's_order": {"agree": 11, "disagree": 0, "too_close_to_tell": 4}}, "PBEsol against r²SCAN": {"on_each_member's_sign": {"agree": 6, "disagree": 0}, "on_each_pair's_order": {"agree": 11, "disagree": 0, "too_close_to_tell": 4}, "mean_difference": -5.62, "mean_absolute_difference_as_percent_of_the_mean_size": 23.4, "mean_absolute_difference_in_changes_between_members_as_percent_of_their_mean_size": 14.1}, "RPBE against r²SCAN": {"on_each_member's_sign": {"agree": 6, "disagree": 0}, "on_each_pair's_order": {"agree": 11, "disagree": 0, "too_close_to_tell": 4}, "mean_difference": -2.55, "mean_absolute_difference_as_percent_of_the_mean_size": 10.6, "mean_absolute_difference_in_changes_between_members_as_percent_of_their_mean_size": 16.6}, "r²SCAN with spin–orbit coupling against r²SCAN": {"on_each_member's_sign": {"agree": 6, "disagree": 0}, "on_each_pair's_order": {"agree": 11, "disagree": 0, "too_close_to_tell": 4}, "mean_difference": 1.2, "mean_absolute_difference_as_percent_of_the_mean_size": 5.0, "mean_absolute_difference_in_changes_between_members_as_percent_of_their_mean_size": 0.0}}}]}